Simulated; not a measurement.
{"formula": "Ba3S4I2", "space_group": "C2/c", "property": "effective masses", "method": {"name": "r²SCAN+rVV10 without spin–orbit coupling or phonons, as the bare bands' conductivity masses, averaged over each edge's carriers at 300 K", "program": "The DFT code and BoltzTraP2 26.3.1", "known_error": "In our tests against HSE06 with spin–orbit coupling, r²SCAN's mean masses were 8% off for the electrons of 12 semiconductors and 13% off for the holes of nine, which were mostly too light."}, "notes": ["A carrier's mass is the harmonic mean over directions.", "The distance to the next band is the least at one k-point, among the states within 0.1 eV of the edge.", "Coordinates of k are in the reciprocal axes of the conventional cell.", "The remaining notes are on the crystal's structure and ground state.", "The gap in r²SCAN+rVV10 is typically 20 to 30% too narrow, by our tests."], "values": {"electron_mass_mₑ": 1.3, "electron_masses_by_direction_mₑ": {"at 23° from [101]": 0.65, "along b": 1.4, "at 9° from [10−1]": 48}, "electron_density_of_states_mass_mₑ": 4.5, "effective_density_of_conduction_states_at_300_K_per_cm3": 2.4e+20, "conduction_bottom_at": "zone-boundary point k = (0.5, 0.5, −0.5)", "distance_to_the_next_conduction_band_eV": 0.1, "hole_mass_mₑ": 2.2, "hole_masses_by_direction_mₑ": {"at 18° from the normal to the bc plane": 0.87, "at 18° from c": 9.3, "along b": 11}, "hole_density_of_states_mass_mₑ": 4.3, "effective_density_of_valence_states_at_300_K_per_cm3": 2.2e+20, "valence_top_at": "Γ", "distance_to_the_next_valence_band_eV": 0.1}, "structure": {"cell": {"a": 14.568, "b": 10.126, "c": 8.216, "beta": 101.91}, "sites": [["Ba", "4e", 0, 0.1776, 0.25], ["Ba", "8f", 0.1725, 0.4114, 0.7408], ["S", "8f", 0.0335, 0.4078, 0.9959], ["S", "8f", 0.2014, 0.2901, 0.4001], ["I", "8f", 0.1328, 0.0983, 0.9239]], "relaxed_in": "r²SCAN+rVV10", "starting_structure": "a calculated one from the Open Quantum Materials Database"}, "ground_state": {"method": "r²SCAN+rVV10", "program": "dft", "energy_above_hull_meV_per_atom": 0, "magnetic_order": "none"}, "run_times": {"this_property": ["r²SCAN+rVV10 single point with band energies, 6 runs (18 atoms, 18 k-points): from 13 s (bands at 32 k-points) to 53 s (bands at 320 k-points) on 16 vCPUs (AMD EPYC), summing to 3.5 min.", "r²SCAN+rVV10 single point with band energies (18 atoms, 18 k-points, bands at 1 k-point): 14 s on 4 vCPUs (AMD EPYC).", "BoltzTraP2, band interpolation and Boltzmann transport (18 atoms, 8 bands, 665 irreducible k-points): 32 s on 4 vCPUs (AMD EPYC).", "Together these used 59 vCPU-minutes."]}}